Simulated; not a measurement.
{"formula": "BaBeTiO4", "space_group": "Cm", "property": "effective masses", "method": {"name": "r²SCAN without spin–orbit coupling or phonons, as the bare bands' conductivity masses, averaged over each edge's carriers at 300 K", "program": "The DFT code and BoltzTraP2 26.3.1", "known_error": "In our tests against HSE06 with spin–orbit coupling, r²SCAN's mean masses were 8% off for the electrons of 12 semiconductors and 13% off for the holes of nine, which were mostly too light."}, "notes": ["A carrier's mass is the harmonic mean over directions.", "The distance to the next band is the least at one k-point, among the states within 0.1 eV of the edge.", "Coordinates of k are in the reciprocal axes of the conventional cell.", "The remaining notes are on the crystal's structure and ground state.", "In a wide-gap oxide of Ti, V, Nb, Ta, Mo or W, the gap in r²SCAN is typically 0 to 15% below the measured edge of absorption, by our tests."], "structure": {"cell": {"a": 9.086, "b": 5.501, "c": 5.176, "beta": 124.41}, "sites": [["Ba", "2a", 0, 0, 0], ["Be", "2a", 0.274, 0, 0.765], ["Ti", "2a", 0.5206, 0, 0.5126], ["O", "2a", 0.3211, 0, 0.1186], ["O", "2a", 0.4631, 0, 0.7948], ["O", "4b", 0.1564, 0.2371, 0.5749]], "relaxed_in": "r²SCAN", "starting_structure": "a calculated one, made by putting other elements into a structure from the Materials Project or the Crystallography Open Database and relaxing it with the learned potential PET-OMat"}, "values": {"electron_mass_mₑ": 2.0, "electron_masses_by_direction_mₑ": {"at 17° from c": 1.5, "at 17° from the normal to the bc plane": 2.1, "along b": 2.8}, "electron_density_of_states_mass_mₑ": 2.2, "effective_density_of_conduction_states_at_300_K_per_cm3": 8.5e+19, "conduction_bottom_at": "Γ", "distance_to_the_next_conduction_band_eV": 0.2, "hole_mass_mₑ": 2.2, "hole_masses_by_direction_mₑ": {"along b": 0.99, "along a": 3.5, "normal to the ab plane": 12}, "hole_density_of_states_mass_mₑ": 3.2, "effective_density_of_valence_states_at_300_K_per_cm3": 1.5e+20, "valence_top_at": "zone-boundary point k = (0, 0, 0.5)", "distance_to_the_next_valence_band_eV": 0.07}, "ground_state": {"method": "r²SCAN", "program": "dft", "energy_above_hull_meV_per_atom": 72, "magnetic_order": "none"}, "run_times": {"this_property": ["r²SCAN single point with band energies, 3 runs (7 atoms, 96 k-points): from 29 s (bands at 150 k-points) to 39 s (bands at 255 k-points) on 4 vCPUs (Intel Xeon), summing to 1.8 min.", "r²SCAN single point with band energies, 2 runs (7 atoms, 96 k-points, bands at 320 k-points): 16 to 17 s each on 16 vCPUs (Intel Xeon).", "BoltzTraP2, band interpolation and Boltzmann transport (7 atoms, 6 bands, 666 irreducible k-points): 18 s on 4 vCPUs (AMD EPYC).", "Together these used 17 vCPU-minutes."]}}